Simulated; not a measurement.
{"formula": "SnO2", "space_group": "P4_2/mnm", "property": "sound speeds, the Debye temperature, and rough estimates of the thermal conductivity", "method": {"name": "Christoffel's equation for sound, starting from the crystal as relaxed in LAK", "program": "VASP 6.6.1", "run_in": "LAK", "by_quantity": ["Debye temperature, longitudinal speed of sound, transverse speed of sound: LAK, from the elastic constants"], "in_general": "The elastic constants, from strained cells in the ground state's own method, give the speeds and the Debye temperature. Cahill's model gives the conductivity of a glass, and Slack's formula a rough one for the crystal, with no scattering calculated and the anharmonicity guessed from Poisson's ratio. In our test on 51 measured crystals, with r²SCAN's elastic constants, Slack's was typically off by a factor of 2.6, either way. The ground state's own program gives the stresses. Our own scripts fit the elastic constants to them, and apply the published formulas."}, "values": {"longitudinal_sound_speed_of_a_polycrystal_in_km/s": 7.03, "shear_sound_speed_of_a_polycrystal_in_km/s": 3.84, "Debye_mean_of_the_sound_speeds_in_km/s": 4.19, "highest_sound_speed_in_any_direction_in_km/s": 7.84, "lowest_sound_speed_in_any_direction_in_km/s": 2.69, "acoustic_impedance_of_a_polycrystal_in_MRayl": 47.3, "Debye_temperature_from_the_elastic_constants_in_K": 539, "least_lattice_thermal_conductivity_at_300_K_by_Cahill's_model_in_W/(m_K)": 1.24, "lattice_thermal_conductivity_at_300_K_by_Slack's_formula_in_W/(m_K)": 20.0}, "structure": {"cell": {"a": 4.798, "c": 3.229}, "sites": [["Sn", "2a", 0, 0, 0], ["O", "4f", 0.3062, 0.3062, 0]], "relaxed_in": "LAK", "starting_structure": "a measured one from the Crystallography Open Database"}, "notes_on_the_results": {"notes": ["Sound, from the elastic constants by VASP's LAK: in a polycrystal 7.03 km/s lengthwise and 3.84 in shear, from a bulk modulus of 201 GPa, a shear modulus of 99.3 GPa and a density of 6.73 g/cm³. Its acoustic impedance is 47.3 MRayl.", "The three waves' speeds in km/s are 6.24, 5.45 and 3.69 along a; 7.84, 3.69 and 3.69 along c. Over all directions they range from 2.69 to 7.84.", "Debye temperature: 539 K, from a mean speed of 4.19 km/s, which is over the single crystal's directions and weights the slowest waves most.", "Cahill's model gives 1.24 W/(m K) at 300 K for the conductivity that its lattice would have as a glass, which is roughly the least that it could have.", "Slack's formula gives 20 W/(m K) at 300 K, for 6 atoms in the primitive cell and a Grüneisen parameter of 1.70, which is only guessed from Poisson's ratio, 0.29. No scattering of phonons was calculated."]}, "run_times": {"this_calculation": ["The learned potential PET-OMat, finite-difference Hessian to precondition DFT's relaxation, 4 runs (6 atoms): 7 to 9 s each on 4 vCPUs (AMD EPYC), summing to 31 s.", "VASP, LAK relaxation in a fixed cell for the elastic constants, 2 runs (6 atoms, 216 k-points, 4 steps): 3.0 to 3.5 min each on 16 vCPUs (AMD EPYC).", "VASP, LAK relaxation in a fixed cell for the elastic constants, 2 runs (6 atoms, 216 k-points, 3 steps): 2.3 to 2.5 min each on 4 vCPUs (AMD EPYC).", "Together these used 2.1 vCPU-hours."]}}